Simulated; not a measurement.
{"formula": "Sc2Zn16Al", "space_group": "R3m", "property": "electric field gradients and quadrupole couplings", "method": {"name": "r²SCAN", "program": "dft", "known_error": "In our tests on 74 crystals, 83 quadrupole couplings of various elements lay typically 10% from the measured ones, and within 25% four times in five, though small ones can be far off."}, "notes": ["The gradients are for atoms at rest. Vzz is the tensor's principal value of largest size. A coupling is the size of eQVzz/h, for the isotope's tabulated quadrupole moment Q (Stone, IAEA, INDC(NDS)-0833, 2021). A site's number counts its element's sites in the structure's order."], "caution": "Some of these results are doubtful; see the notes after them.", "structure": {"cell": {"a": 8.756, "c": 12.855}, "sites": [["Sc", "3a", 0, 0, 0], ["Sc", "3a", 0, 0, 0.3345], ["Zn", "3a", 0, 0, 0.5646], ["Zn", "9b", 0.1608, 0.8392, 0.1539], ["Zn", "9b", 0.1653, 0.8347, 0.501], ["Zn", "9b", 0.1719, 0.8281, 0.8487], ["Zn", "18c", -0.0001, 0.3037, 0.6676], ["Al", "3a", 0, 0, 0.7651]], "relaxed_in": "r²SCAN", "starting_structure": "a calculated one from the Alexandria database"}, "values": {"sites": {"Sc1": {"Vzz_1e21_V_per_m2": 0.36, "asymmetry": 0.0, "isotope": "45Sc", "quadrupole_coupling_size_MHz": 1.9, "highest_NQR_line_MHz": 0.407}, "Sc2": {"Vzz_1e21_V_per_m2": 0.25, "asymmetry": 0.0, "isotope": "45Sc", "quadrupole_coupling_size_MHz": 1.32, "highest_NQR_line_MHz": 0.283}, "Zn1": {"Vzz_1e21_V_per_m2": -2.87, "asymmetry": 0.0, "isotope": "67Zn", "quadrupole_coupling_size_MHz": 8.47, "highest_NQR_line_MHz": 2.54}, "Zn2": {"Vzz_1e21_V_per_m2": 1.4, "asymmetry": 0.82, "isotope": "67Zn", "quadrupole_coupling_size_MHz": 4.12, "highest_NQR_line_MHz": 1.12}, "Zn3": {"Vzz_1e21_V_per_m2": -0.9, "asymmetry": 0.64, "isotope": "67Zn", "quadrupole_coupling_size_MHz": 2.66, "highest_NQR_line_MHz": 0.748}, "Zn4": {"Vzz_1e21_V_per_m2": -1.38, "asymmetry": 0.97, "isotope": "67Zn", "quadrupole_coupling_size_MHz": 4.07, "highest_NQR_line_MHz": 1.08}, "Zn5": {"Vzz_1e21_V_per_m2": 2.91, "asymmetry": 0.9, "isotope": "67Zn", "quadrupole_coupling_size_MHz": 8.57, "highest_NQR_line_MHz": 2.31}, "Al": {"Vzz_1e21_V_per_m2": -2.01, "asymmetry": 0.0, "Vzz_axis": "along c (towards a neighbouring Zn)", "isotope": "27Al", "quadrupole_coupling_size_MHz": 7.12, "highest_NQR_line_MHz": 2.14}}}, "ground_state": {"method": "r²SCAN", "program": "dft", "energy_above_hull_meV_per_atom": 1, "magnetic_order": "none"}, "notes_on_the_results": {"notes": ["By Löwdin's projections, Al's p orbital along the axis of Vzz holds 1.25 electrons, and the two across it 1.17 each on average. These counts move charge from anions to cations, so they compare only between sites with like neighbours, and to about 0.03 electron. In our tests an imbalance of under 0.2 electron followed the gradient poorly.", "At Sc1, Sc2, Zn1, Zn2, Zn3, Zn4 and Zn5, a coarser mesh of k-points may change the gradient by up to a quarter, or by 0.04 × 10²¹ V/m² where it is small.", "Where the asymmetry is near 1, Vzz's sign and axis say little."]}, "run_times": {"this_property": ["r²SCAN single point with electric field gradients, 2 runs (19 atoms): 24 s (400 k-points) and 37 s (704 k-points) on 16 vCPUs (AMD EPYC).", "r²SCAN single point (19 atoms, 400 k-points): 33 s on 16 vCPUs (AMD EPYC).", "Together these used 25 vCPU-minutes."]}}